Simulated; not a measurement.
{"formula": "Na2TlSbF6", "space_group": "R3", "property": "relaxed structure and formation energy", "method": {"name": "r²SCAN", "program": "our DFT code", "known_error": "On oxides and halides in our tests, it missed measured formation enthalpies by 0.07 eV per atom and volumes by 1% on average. Its competing phases and elements may have used any of our builds. Put on one zero, their energies agreed within 0.13 meV per atom in nine of ten, but about one magnetic run in fifty ended in another state."}, "notes": ["The values with spin–orbit coupling rest on a further run, with no atom moved. All the others leave it out. In our tests on six compounds, our DFT code and VASP differed by 0.01 eV per atom on average in the coupling's effect on the formation energy.", "The hull is built from a list of measured and predicted phases of these elements, in the same method. Most of those were relaxed by a learned potential and then loosely by DFT, which in a few left the potential's cell as it was.", "Without spin–orbit coupling, which lowers free atoms of Tl, Pb, Bi and Po, the cohesive energy is too high.", "A label such as Na1 counts that element's sites, in the structure's order.", "The formation energy is relative to bcc Na, hcp Tl, rhombohedral Sb and F₂ molecules.", "Our list of phases has no other structure of this formula, so none was compared.", "Without spin–orbit coupling, the gap in r²SCAN of a halide of Tl or Pb is typically about 10% too narrow.", "With spin–orbit coupling a gap in r²SCAN is usually too narrow, so it needn't be nearer the real one than the gap without."], "caution": "Some of these results are doubtful; see the notes after them.", "values": {"formation_energy_eV_per_atom": -2.561, "energy_above_hull_meV_per_atom": 39, "cohesive_energy_eV_per_atom": 3.77, "band_gap_eV": 4.58, "gap_is_direct": false, "least_direct_gap_eV": 4.65, "density_g_per_cm3": 4.93, "volume_Å3_per_atom": 16.39, "magnetic_order": "none", "formation_energy_with_spin_orbit_eV_per_atom": -2.536, "band_gap_with_spin_orbit_eV": 4.43, "least_direct_gap_with_spin_orbit_eV": 4.5, "dimensions_of_bonding": 3, "is_polar": true, "nearest_neighbours_Å": {"Sb–F": 2.05, "Na–F": 2.22, "Tl–F": 2.68}, "neighbours": {"Na1": "6 F (3 at 2.31 and 3 at 2.40 Å)", "Na2": "6 F (3 at 2.22 and 3 at 2.36 Å)", "Tl": "6 F (3 at 2.68 and 3 at 2.79 Å)", "Sb": "6 F (3 at 2.05 and 3 at 2.31 Å)", "F1": "2 Na at 2.22 and 2.31 Å, 1 Sb at 2.31 Å and 1 Tl at 2.79 Å", "F2": "1 Sb at 2.05 Å, 2 Na at 2.36 and 2.40 Å and 1 Tl at 2.68 Å"}, "shortest_distances_of_other_pairs_Å": {"Na–Sb": 3.25, "Na–Tl": 3.42, "Tl–Sb": 3.98}, "lowest_mixture_of_other_formulas": [{"formula": "Na2SbF5", "space_group": "P2_12_12_1", "share_of_atoms": 0.4, "formation_energy_eV_per_atom": -2.776, "structure_is_from": "the Materials Project"}, {"formula": "Tl2SbF5", "space_group": "Cmcm", "share_of_atoms": 0.4, "formation_energy_eV_per_atom": -2.247, "structure_is_from": "the Materials Project"}, {"formula": "NaF", "space_group": "Fm-3m", "share_of_atoms": 0.2, "formation_energy_eV_per_atom": -2.951, "structure_is_from": "the Materials Project"}], "energy_above_that_mixture_meV_per_atom": 39}, "structure": {"cell": {"a": 6.194, "c": 14.801}, "sites": [["Na", "3a", 0, 0, 0], ["Na", "3a", 0, 0, 0.4799], ["Tl", "3a", 0, 0, 0.2486], ["Sb", "3a", 0, 0, 0.6993], ["F", "9b", -0.0344, 0.3495, 0.7261], ["F", "9b", 0.0564, 0.7925, 0.6039]], "relaxed_in": "r²SCAN", "before_relaxation": {"source": "a calculated one from the Alexandria database", "space_group": "R3", "cell": {"a": 6.223, "c": 15.365}, "sites": [["Na", "3a", 0, 0, 0], ["Na", "3a", 0, 0, 0.4818], ["Tl", "3a", 0, 0, 0.219], ["Sb", "3a", 0, 0, 0.7024], ["F", "9b", 0.0052, 0.3583, 0.7498], ["F", "9b", 0.0512, 0.782, 0.6091]]}}, "notes_on_the_results": {"notes": ["DFT reaches this structure both by itself and after a learned potential has taken the relaxation's first steps. No distortion of lower symmetry was looked for, except any that an order of spins or orbitals brings, so the crystal may be unstable against one.", "The crystal's relaxation moved far from the starting structure.", "Through its 6 F, Na1 shares edges with 3 Tl and 3 Sb, and corners with 6 Na (Na–F–Na 135 to 143°). Through its 6 F, Na2 shares faces with 1 Tl and 1 Sb, and corners with 6 Na (Na–F–Na 135 to 143°), 3 Tl and 3 Sb. Through its 6 F, Tl shares a face with 1 Na, edges with 3 Na and 3 Sb, and corners with 3 Na. Through its 6 F, Sb shares a face with 1 Na, edges with 3 Na and 3 Tl, and corners with 3 Na.", "No moments survive from a start with parallel spins.", "The band gap is indirect, from a point near k = (0, 0, 0.57) to the zone-boundary point k = (0, 0.5, 1). The least direct gap lies at the zone-boundary point k = (0, 0.5, 1). Here k is in the reciprocal axes of the conventional cell."]}, "run_times": {"relaxation_and_ground_state": ["The learned potential PET-MAD, first guess at the structure, which DFT may not use (10 atoms): 14 s on 4 vCPUs (Intel Xeon).", "Our DFT code, r²SCAN single point, 4 runs (10 atoms): from 6 s (50 k-points) to 12 s (6×6×6 k-mesh) on 4 vCPUs (Intel Xeon), summing to 39 s.", "Our DFT code, r²SCAN relaxation, 2 runs (10 atoms): 14 s (4×4×4 k-mesh, 6 steps) and 14 s (50 k-points, 9 steps) on 4 vCPUs (Intel Xeon).", "Our DFT code, r²SCAN single point with band energies, 3 runs (10 atoms, 4×4×4 k-mesh): from 11 s (bands at 44 k-points) to 19 s (bands at 81 k-points) on 4 vCPUs (Intel Xeon), summing to 44 s.", "Our DFT code, r²SCAN+SOC single point with band energies, 2 runs (10 atoms, 50 k-points): 7 s (with a search for the band edges over many further k-points) and 10 s (bands at 10 k-points) on 16 vCPUs (Intel Xeon).", "Together these used 13 vCPU-minutes."]}}